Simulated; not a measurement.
{"formula": "Li6OsN4", "space_group": "P4_2/nmc", "property": "Mössbauer parameters", "of": {"nucleus": "189Os"}, "method": {"name": "r²SCAN", "program": "dft", "known_error": "These runs use the DFT code's usual PAW data, as the ground state did."}, "notes": ["The parameters are for atoms at rest. Velocities are for the γ ray of 36.2 keV. The coupling is eQVzz, for the ground level's tabulated quadrupole moment Q of +860 mb (Stone, IAEA, INDC(NDS)-0833, 2021).", "The hyperfine field rests on the calculated magnetic order, leaves out its orbital and dipolar parts, which can be as large, and isn't given as a value. It has hardly been tested at this nucleus, and may be several times off.", "The isomer shift is against a source of ¹⁸⁹Ir, from the density at the nucleus by a straight line that is fitted to the measured shifts of 5 sites. So few sites, none of them in an alloy, make the known error itself unsure, and three of them are complex ions, which we calculated in salts of our own choice. We haven't compared this nucleus's calculated couplings with measured ones.", "Spin–orbit coupling is left out, which can move the gradients at and beside Os. In our tests it moved some heavy elements' by next to nothing, and Bi's in Bi₂Se₃ by over half.", "The gradients are those of the magnetic state, whose order, uneven filling of the orbitals or slight distortion can give a site a gradient or an asymmetry that the structure's symmetry forbids.", "The gradient at Os depends on how its open d shell is filled, which spin–orbit coupling, left out here, can change. In our tests on four salts of Fe with nearly degenerate d orbitals, the splittings were mostly 1.6 to 3 times too large.", "The remaining notes are on the crystal's structure and ground state.", "With spin–orbit coupling a gap in r²SCAN is usually too narrow, so it needn't be nearer the real one than the gap without.", "The magnetic orders were compared without spin–orbit coupling, which is strong on Os, and can change which is lowest.", "r²SCAN can choose the wrong magnetic order, or give one to a crystal that really has none."], "caution": "The crystal's structure or ground state is in some doubt; see the notes after the results.", "structure": {"origin_choice": 2, "cell": {"a": 6.647, "c": 4.854}, "sites": [["Li", "4d", 0.25, 0.25, 0.155], ["Li", "8f", 0.5358, 0.4642, 0.25], ["Os", "2a", 0.75, 0.25, 0.75], ["N", "8g", 0.25, -0.0038, 0.4414]], "relaxed_in": "r²SCAN", "starting_structure": "a calculated one from the Materials Project"}, "values": {"sites": {"Os": {"isomer_shift_mm_per_s": -1.92, "quadrupole_coupling_mm_per_s": 20.35, "Vzz_1e21_V_per_m2": 28.6, "asymmetry": 0, "Vzz_axis": "along c", "contact_hyperfine_field_T": null}}}, "ground_state": {"method": "r²SCAN", "program": "dft", "energy_above_hull_meV_per_atom": 0, "magnetic_order": "antiferromagnetic"}, "notes_on_the_results": {"notes": ["At Os the calculation gives a contact hyperfine field of size 18.8 T.", "By Löwdin's projections in the DFT code, Os's d orbitals hold 6.14 electrons, and dxy + dx²−y² − (dxz + dyz)/2 − dz² is 0.00, with z along the axis of Vzz. These counts move charge from anions to cations, so they compare only between sites with like neighbours, and to about 0.03 electron. A positive imbalance makes Vzz more positive, but uneven p orbitals, which aren't counted, often outweigh it.", "The remaining notes are on the crystal's structure and ground state.", "Without a U, the gap in r²SCAN of a compound with moments on an open d shell can be several times too narrow."]}, "run_times": {"this_property": ["r²SCAN single point with electric field gradients (44 atoms, 6×6×6 k-mesh, spin-polarised): 74 s on 4 vCPUs (Intel Xeon).", "r²SCAN single point (44 atoms, 6×6×6 k-mesh, spin-polarised): 64 s on 16 vCPUs (Intel Xeon).", "Together these used 22 vCPU-minutes."]}}